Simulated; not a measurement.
{"series": "The ⟨100⟩ edge dislocation, in its lowest form found, in bcc crystals", "what_changes": "the host", "about": "These values are gathered from the members' own records, and the series may have further members that aren't given here. A pair of members is compared in the methods that have both. The methods disagree on it if two put it in opposite orders, each by more than any stated margin, and it's otherwise too close to tell if one is within that margin. Signs are counted likewise. A percentage is null where the mean size is within the margin. Agreement between methods doesn't show that they're right.", "quantities": [{"quantity": "the excess energy in that array, in eV for each Å of line", "methods_and_checks": ["Plane-wave PAW DFT, on periodic arrays of dislocations 1 to 4 nm apart. PBEsol relaxed the structures, or RPBE those of Fe, Co and Ni, and the other methods are single points. Three cores were compared with electron micrographs, within a check that failed on semiconductors. r²SCAN makes Al's Lomer core compact, as seen. In PBEsol, Ti's prismatic edge is 7% too narrow, and the partials of Al's 60° dislocation are 24% too far apart (18–36% by other fits, with 30% allowed). Energies, bond lengths and all other cores, including every bcc one, are unchecked."], "members": [{"member": "Fe", "RPBE": 1.221, "r²SCAN": 1.163}, {"member": "V", "PBEsol": 1.133, "RPBE": 1.052}, {"member": "Mo", "PBEsol": 2.539, "r²SCAN": 2.602, "RPBE": 2.353}, {"member": "W", "PBEsol": 3.027, "r²SCAN": 3.144, "RPBE": 2.842}, {"member": "Nb", "PBEsol": 1.241, "r²SCAN": 1.164, "RPBE": 1.141}, {"member": "Ta", "PBEsol": 1.521, "r²SCAN": 1.493, "RPBE": 1.405}], "agreement": {"margin": 0.005, "r²SCAN against RPBE": {"on_each_member's_sign": {"agree": 5, "disagree": 0}, "on_each_pair's_order": {"agree": 9, "disagree": 0, "too_close_to_tell": 1}, "mean_difference": 0.121, "mean_absolute_difference_as_percent_of_the_mean_size": 8.0, "mean_absolute_difference_in_changes_between_members_as_percent_of_their_mean_size": 20.9}, "PBEsol against RPBE": {"on_each_member's_sign": {"agree": 5, "disagree": 0}, "on_each_pair's_order": {"agree": 10, "disagree": 0}, "mean_difference": 0.134, "mean_absolute_difference_as_percent_of_the_mean_size": 7.6, "mean_absolute_difference_in_changes_between_members_as_percent_of_their_mean_size": 6.2}}}]}